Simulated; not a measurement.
{"material": "amorphous Ge₅S₄₈Te₄₇", "nominal_atomic_percent": {"Ge": 5.0, "S": 48.0, "Te": 47.0}, "how_its_cells_were_made": "A learned potential (a NEP) cooled 6 melts of about 100 atoms (starting temperature 1200 K) at 0.7 K/ps, under 0.3 GPa, and another, PET-MAD, annealed them. VASP, in r²SCAN+rVV10 without spin, then relaxed each glass's atoms and volume at 0 K. The melts were cooled under a load, which was chosen to bring six trial glasses near their measured densities. So fast a quench leaves more disorder than a real glass has, and the composition may really crystallise or unmix.", "cell": "Number 3 of 6. One cell's values scatter about the glass's.", "atoms_in_the_cell": {"Ge": 5, "S": 48, "Te": 47}, "structure": {"method": "A learned potential's quench, last relaxed in r²SCAN+rVV10 by our DFT code.", "cubic_cell_side_angstrom": 14.561, "positions_angstrom": {"Ge": [[4.6, 2.5, 7.64], [2.92, 0.5, 1.81], [11.31, 10.46, 0.13], [2.58, 11.62, 0.89], [2.88, 6.45, 6.12]], "S": [[1.83, 10.19, 2.46], [14.0, 5.68, 0.46], [12.08, 6.33, 3.67], [11.92, 4.38, 12.07], [4.53, 7.77, 6.84], [2.67, 1.67, 3.58], [6.55, 8.88, 13.01], [3.01, 10.43, 13.58], [8.3, 5.78, 7.89], [3.91, 13.02, 2.06], [12.1, 10.23, 9.31], [11.84, 14.22, 13.3], [8.2, 7.97, 13.65], [3.85, 10.69, 5.38], [6.89, 14.21, 13.07], [6.71, 8.17, 4.27], [13.4, 8.83, 6.1], [2.97, 4.82, 0.98], [5.27, 10.15, 1.88], [13.3, 11.2, 14.35], [12.69, 3.36, 7.04], [1.56, 7.09, 4.5], [10.38, 0.99, 13.69], [4.79, 4.46, 1.8], [14.38, 11.88, 5.11], [14.15, 8.95, 12.2], [8.29, 4.85, 4.4], [11.2, 8.53, 1.22], [1.24, 13.09, 14.31], [6.2, 2.29, 9.22], [10.56, 10.01, 12.57], [10.09, 12.03, 1.1], [1.92, 11.18, 9.18], [6.63, 9.38, 9.08], [14.28, 0.4, 7.88], [1.48, 14.39, 7.12], [4.21, 1.45, 0.19], [3.8, 4.6, 5.28], [0.85, 0.08, 1.03], [4.71, 0.77, 6.25], [5.39, 4.32, 6.57], [2.56, 2.89, 8.41], [10.75, 3.35, 6.5], [3.42, 9.51, 7.0], [12.68, 4.06, 8.98], [1.4, 6.34, 7.83], [4.64, 6.7, 11.47], [0.35, 8.12, 10.52]], "Te": [[9.01, 13.72, 5.83], [5.36, 11.41, 10.51], [8.58, 0.78, 11.92], [6.01, 11.68, 5.99], [9.25, 9.33, 6.33], [9.08, 9.77, 9.08], [2.58, 9.14, 10.33], [6.99, 11.43, 12.88], [6.38, 5.89, 0.6], [13.75, 3.1, 13.11], [8.29, 4.41, 11.15], [2.86, 0.86, 10.33], [3.83, 13.32, 12.07], [4.82, 2.89, 11.19], [13.71, 4.81, 2.63], [0.77, 8.27, 1.27], [1.14, 13.97, 4.64], [12.61, 10.86, 11.59], [7.77, 10.9, 1.59], [7.83, 3.58, 13.72], [9.56, 6.89, 11.7], [7.18, 2.26, 4.55], [8.65, 8.48, 2.85], [13.42, 0.98, 4.26], [12.68, 8.78, 3.48], [13.85, 11.73, 2.75], [3.39, 5.0, 10.02], [6.66, 7.03, 10.19], [5.31, 13.51, 7.88], [13.32, 0.82, 11.69], [2.7, 3.0, 13.8], [8.54, 1.63, 2.21], [1.27, 12.74, 10.88], [14.17, 6.62, 6.17], [4.99, 7.91, 2.52], [11.51, 6.17, 13.73], [10.53, 11.56, 5.12], [7.16, 14.03, 3.66], [11.36, 2.9, 2.41], [13.23, 12.65, 8.51], [10.06, 5.82, 6.44], [3.02, 8.08, 14.26], [9.31, 12.96, 10.42], [9.3, 4.81, 2.26], [10.85, 14.15, 8.51], [11.74, 13.66, 2.87], [12.22, 6.42, 8.56]]}}, "density": {"method": "The volume that VASP's r²SCAN+rVV10 gave after the learned potential's quench.", "known_error": "It was about 4% under the measured density in 32 chalcogenide glasses and films.", "g_per_cm3": 4.25}, "thermal_conductivity": {"method": "Calculated by the harmonic theory of Allen and Feldman, in r²SCAN+rVV10 without spin, by our plane-wave PAW DFT code. That relaxed the cell's atoms again at its volume, to 0.003 eV/Å, and found its force constants by perturbation theory, at 300 eV and Γ. They were interpolated to 4×4×4 wavevectors, with the long-ranged forces of the Born charges. A mode's diffusivity sums its couplings to the others by the heat flux, and we gave that sum's delta function a Gaussian's standard deviation of 0.4 meV, which is four spacings of the lower half of the modes. The modes have Bose–Einstein statistics, and the structure is frozen at every temperature. Anharmonicity, the long free paths of sound waves, any electrons' heat and a film's interfaces are left out.", "known_error": "It usually reads low, and it failed its check on changes. For about 35 chalcogenide glasses and films at room temperature, it gave a median of about 0.75 of the measured value, and 0.6 to 1.15 for eight in ten. Most bulk selenides read about 0.7, as did Ge₂Sb₂Te₅, the best-measured film, while one laboratory's films and two Te-rich glasses mostly read high. It followed the changes among bulk Ge–Ga–Se glasses, but among like tellurides it did worse than assuming none. Other temperatures are unchecked, and many such glasses soften or crystallise below 600 K.", "cautions": ["Some of these results are doubtful; see the notes after them."], "at_300_k_w_per_m_k": 0.157, "along_x_y_and_z_at_300_k_w_per_m_k": [0.149, 0.165, 0.156], "by_temperature_w_per_m_k": {"100 K": 0.142, "150 K": 0.15, "200 K": 0.154, "250 K": 0.156, "300 K": 0.157, "400 K": 0.158, "500 K": 0.158, "600 K": 0.158}, "notes_on_the_results": {"cautions": ["In this cell, some interpolated modes away from Γ are imaginary, and are left out."]}}, "dielectric_response": {"method": "Perturbation theory in r²SCAN+rVV10 by our DFT code, on one shifted k-point, with the ions' part from the harmonic modes at Γ. One soft mode can dominate that part in a cell.", "known_error": "These weren't checked against measurements, and defect levels in a quenched cell's gap can inflate them. In 99 chalcogenide cells the electronic constant was a median 6% above that of a method in VASP, and the static one 9%. In this cell, the program warned that the k-points may be too few for this response.", "electronic_dielectric_constant": 12.0, "static_dielectric_constant": 33.8, "mean_born_charges_e": {"Ge": 2.78, "S": -1.41, "Te": 1.14}}, "run_times": ["r²SCAN+rVV10 relaxation, perturbation theory with a field and Allen–Feldman sums in our DFT code (100 atoms): 1,091 s on 16 vCPUs (AMD EPYC)."]}